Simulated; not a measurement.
{"formula": "DyPt2In", "space_group": "P6_3/mmc", "property": "Bader charges", "method": {"name": "r²SCAN, with Bader's analysis of the density", "program": "our DFT code", "known_error": "In our tests on ten compounds of lanthanides with 4f in the core, our DFT code's charge on the lanthanide was 0.03 to 0.08 e higher than VASP's, and no other element's differed by more."}, "notes": ["A Bader charge is not an oxidation state: in a salt it's usually smaller, and in an alloy it also counts how the atoms share the space.", "Our own script averages the atoms' charges, and gives any maximum of the density on a bond between two like atoms of a non-metal or metalloid to those atoms.", "Electrons between the atoms, as in an electride, count as an atom's unless the density has a maximum there.", "The values leave out spin–orbit coupling.", "The remaining notes are on the crystal's structure and ground state.", "Dy is calculated as trivalent, with its 4f electrons held in the core, so their moment and levels are left out. Its PAW file is pslibrary's, regenerated with an added f projector that was set by agreement with VASP.", "The ground state's values with spin–orbit coupling are our DFT code's without it, plus the changes that VASP finds in r²SCAN, since our DFT code can't add it with our PAW files that hold 4f electrons in the core."], "caution": "The crystal's structure or ground state is in some doubt; see the notes after the results.", "values": {"mean_charges_e": {"Dy": 1.72, "Pt": -1.18, "In": 0.64}, "mean_basin_volumes_Å3": {"Dy": 15.7, "Pt": 23.4, "In": 17.8}}, "structure": {"cell": {"a": 4.54, "c": 8.992}, "sites": [["Dy", "2c", "1/3", "2/3", 0.25], ["Pt", "4f", "1/3", "2/3", 0.5915], ["In", "2a", 0, 0, 0]], "relaxed_in": "r²SCAN", "starting_structure": "a calculated one from the Materials Project"}, "ground_state": {"method": "r²SCAN", "program": "our DFT code", "energy_above_hull_meV_per_atom": 0, "magnetic_order_without_4f_moments": "none"}, "notes_on_the_results": {"notes": ["The remaining notes are on the crystal's structure and ground state.", "Learned potentials relaxed some other structures of this formula and put them higher, and DFT didn't calculate them, so one may still be lower."]}, "run_times": {"this_property": ["Our DFT code, r²SCAN single point with Bader charges (8 atoms, 726 k-points): 19 s on 4 vCPUs (AMD EPYC)."]}}